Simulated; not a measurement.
{"formula": "LiTl3Te2Se6", "space_group": "C2/m", "property": "band gap", "method": {"name": "HSE06, without phonons or spin–orbit coupling, but for the values that name the coupling", "program": "dft", "known_error": "In our tests on 27 semiconductors to which it gave under 1 eV, HSE06 missed the measured gap by 0.2 eV on average."}, "notes": ["The change that spin–orbit coupling makes to the gap is from HSE06 made self-consistent with it.", "The gap with the coupling is the one to compare with measurement.", "In our tests on 16 gaps under 4 eV, HSE06 with the coupling was 0.2 eV narrower than measured on average, and it can be 1 eV narrower in an ionic crystal.", "The remaining notes are on the crystal's structure and ground state.", "The ground state's two gaps alone don't show whether spin–orbit coupling has inverted the bands."], "caution": "Some of these results are doubtful; see the notes after them.", "structure": {"cell": {"a": 7.08, "b": 12.218, "c": 7.776, "beta": 107.12}, "sites": [["Li", "2a", 0, 0, 0], ["Tl", "2d", 0, 0.5, 0.5], ["Tl", "4h", 0, 0.1629, 0.5], ["Te", "4g", 0, 0.3345, 0], ["Se", "4i", 0.2646, 0, 0.8002], ["Se", "8j", 0.2386, 0.1671, 0.2141]], "relaxed_in": "r²SCAN+rVV10", "starting_structure": "a calculated one from the Alexandria database"}, "values": {"band_gap_eV": 0.37, "gap_type": "direct", "valence_top_at": "Γ", "conduction_bottom_at": "Γ", "least_direct_gap_eV": 0.37, "band_gap_with_spin_orbit_eV": 0.18, "gap_type_with_spin_orbit": "indirect", "least_direct_gap_with_spin_orbit_eV": 0.24}, "ground_state": {"method": "r²SCAN+rVV10", "program": "dft", "energy_above_hull_meV_per_atom": 3, "band_gap_eV": 0.24, "band_gap_with_spin_orbit_eV": 0.06, "magnetic_order": "none"}, "notes_on_the_results": {"notes": ["In so narrow a gap the coupling may have inverted the bands, which this calculation doesn't check."]}, "run_times": {"this_property": ["HSE06 single point with band energies, 9 runs (12 atoms): from 11 s (18 k-points, bands at 5 k-points) to 1.7 min (48 k-points, bands at 5 k-points) on 16 vCPUs, summing to 5.2 min.", "HSE06+SOC single point with band energies, 3 runs (12 atoms, 30 k-points): from 78 s (bands at 1 k-point) to 2.1 min (bands at 5 k-points) on 32 vCPUs (AMD EPYC), summing to 4.9 min.", "Together these used 4.0 vCPU-hours."]}}